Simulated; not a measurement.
{"material": "Re(0001) on HfO₂(−111) (baddeleyite structure)", "family": "metal films on oxides and halides", "design": {"metal": "Re(0001)", "substrate": "HfO2(-111)"}, "interface": "Re(0001) on HfO₂(−111) (baddeleyite structure)", "metal_structure": "hcp", "model": "A clean film on a clean face, at 0 K. It is strained to a common cell with at least six of its atoms to a layer, and never to a smaller one or a multiple of that, even where the two lattices match, so it usually meets the face at many different sites. The work of adhesion is the work to part them, or twice the metal's surface energy if that is less. The contact angle follows from it by the Young–Dupré equation.", "method": "r²SCAN+rVV10 with PAW at 450 eV, in the DFT code. The learned potential PET-MAD searched for the face's reconstruction and the film's placing, and DFT relaxed the lowest that it found, with the ceramic's lower half held and the film's outer layers rigid. There is no dipole correction. Each material's crystal and surface energy, and an insulator's band edges, were calculated once beforehand, and aren't among this design's timed runs.", "check_against_measurements": {"summary": "The work of adhesion was compared with published wetting, mostly read at second hand (Harding 1970, Ogino 1973, Li 1992, Gladkikh 2015, and others). Nearly all is of liquid drops, whose works were divided by 0.78, the median ratio of the liquids' measured tensions to the calculated surface energies. On 46 pairs, changes were 0.73 J/m² off, against 0.84 for predicting none, but changes of substrate alone were no better than predicting none, and Fe, Co and Ni on silica came out about 1 J/m² too low. So the least change is supported only for a change of metal. A single contact angle, fitted to all pairs, does better, at 0.60. Pairs that reacted in the laboratory were left out, though some are allowed here, such as Ti on MgO. The angle was not scored, and the height and the barrier are unchecked. Three pairs that were found later, on Y₂O₃ and BaTiO₃, were missed by 0.4 to 0.6 J/m², and leave those figures nearly as they are. Only 16 of the listed crystals were compared, so the rest are unchecked, as are films of Sb, Bi and compounds.", "properties": {"work of adhesion": {"bar": "missed, with an error in a change of 0.73 J/m² where at most 0.45 was allowed, and 73% of signs right where 80% were needed", "least_change_taken_as_resolved": "0.8 J/m²"}}, "failed": {"a work of adhesion's change between two substrates": "an error in a change of 0.68 J/m², against a bar of 0.45 and 0.60 for predicting no change"}}, "work_of_adhesion_J_per_m2": 1.6, "work_to_part_J_per_m2": 1.6, "work_to_part_before_sides_relax_J_per_m2": 2.59, "work_to_part_by_PET_MAD_J_per_m2": 1.28, "given_back_as_sides_relax_J_per_m2": {"film": 0.2, "ceramic": 0.8}, "contact_angle_degrees": 120, "metal_surface_energy_J_per_m2": 3.21, "ceramic_surface_energy_mean_of_both_faces_J_per_m2": 1.49, "first_layer_above_highest_ceramic_atom_angstrom": 1.43, "first_layer_to_nearest_ceramic_atom": {"Re–O": {"least_angstrom": 1.98, "mean_angstrom": 2.47, "film_atoms": 13, "film_atoms_near_the_least": 8, "near_means_within_angstrom": 0.35}, "Re–Hf": {"least_angstrom": 2.87, "mean_angstrom": 3.19, "film_atoms": 13, "film_atoms_near_the_least": 7, "near_means_within_angstrom": 0.35}}, "in_the_top_angstrom_of_a_cell_of_the_bare_face": "4 O and 1 Hf", "area_angstrom2": 87.3, "film_principal_strains": [0.0693, -0.0428], "angle_as_laid_between_film_shortest_in_plane_bond_and_face_shortest_repeat_degrees": 10.0, "k_mesh": [4, 2, 1], "electron_barrier_with_HSE06_edges_eV": 1.98, "ceramic_HSE06_gap_on_its_mesh_eV": 5.71, "barrier_range_over_the_middle_atoms_eV": 0.88, "barrier_definition": "The bulk's HSE06 conduction edge, lined up on the electrostatic potential at the slab's middle atoms, less the slab's r²SCAN+rVV10 Fermi level. The range is the span of those atoms' line-ups. That span is between single sites of a thin, relaxed slab, and isn't the mean's error. In 173 test designs the innermost atoms alone moved the mean by at most about 0.25 eV.", "bulk_HSE06_and_r2SCAN_edges_seconds_on_16_CPUs": 60, "crystals": ["HfO₂ is indexed in P21/c, with a = 5.092 Å, b = 5.184 Å, c = 5.259 Å, β = 99.3°, as DFT relaxed it."], "structure_relaxed_by_PET_MAD": {"cell_angstrom": [[3.222, 6.513, 0.0], [-10.182, 6.513, 0.0], [0.0, 0.0, 28.044]], "elements": ["O", "O", "O", "O", "O", "O", "Hf", "Hf", "O", "O", "Hf", "Hf", "Hf", "Hf", "O", "O", "Hf", "Hf", "O", "O", "O", "O", "O", "O", "O", "O", "O", "O", "O", "O", "Hf", "Hf", "O", "O", "Hf", "Hf", "Hf", "Hf", "O", "O", "Hf", "Hf", "O", "O", "O", "O", "O", "O", "O", "O", "O", "O", "O", "O", "Hf", "Hf", "O", "O", "Hf", "Hf", "Hf", "Hf", "O", "O", "Hf", "Hf", "O", "O", "O", "O", "O", "O", "Re", "Re", "Re", "Re", "Re", "Re", "Re", "Re", "Re", "Re", "Re", "Re", "Re", "Re", "Re", "Re", "Re", "Re", "Re", "Re", "Re", "Re", "Re", "Re", "Re", "Re", "Re", "Re", "Re", "Re", "Re", "Re", "Re", "Re", "Re", "Re", "Re", "Re", "Re", "Re", "Re", "Re", "Re", "Re", "Re", "Re", "Re", "Re", "Re", "Re", "Re", "Re"], "positions_angstrom": [[-1.777, 8.103, 5.5], [-8.479, 8.103, 5.5], [-2.051, 2.442, 5.941], [-5.531, 8.955, 5.941], [-3.516, 5.781, 6.031], [-6.996, 12.294, 6.031], [-0.054, 1.502, 6.378], [-3.534, 8.015, 6.378], [0.093, 3.618, 6.38], [-3.387, 10.131, 6.38], [-1.897, 4.388, 6.647], [-5.377, 10.902, 6.647], [1.404, 5.097, 6.925], [-5.298, 5.097, 6.925], [-0.534, 5.974, 6.684], [-7.236, 5.974, 6.684], [-0.424, 8.026, 6.936], [-7.126, 8.026, 6.936], [-3.848, 3.661, 7.434], [-7.328, 10.174, 7.434], [1.572, 7.061, 7.64], [-5.13, 7.061, 7.64], [-2.363, 7.959, 7.983], [-9.065, 7.959, 7.983], [-1.662, 4.091, 8.615], [-5.142, 10.605, 8.615], [1.119, 4.788, 8.985], [-5.583, 4.788, 8.985], [-0.148, 8.24, 9.221], [-6.85, 8.24, 9.221], [-3.614, 3.913, 9.527], [-7.094, 10.426, 9.527], [-3.41, 5.942, 9.63], [-6.89, 12.456, 9.63], [1.348, 6.828, 9.787], [-5.354, 6.828, 9.787], [-2.122, 7.497, 9.957], [-8.824, 7.497, 9.957], [-0.594, 1.872, 10.157], [-4.072, 8.383, 10.154], [-0.398, 3.884, 10.238], [-3.864, 10.405, 10.233], [-0.625, 6.068, 10.515], [-7.296, 6.07, 10.53], [-1.882, 9.551, 10.811], [-8.596, 9.514, 10.797], [-2.338, 3.818, 11.189], [-5.805, 10.344, 11.157], [1.58, 6.3, 11.734], [-5.148, 6.328, 11.889], [-2.28, 7.31, 12.124], [-9.06, 7.147, 12.106], [-0.144, 4.068, 12.387], [-3.602, 10.679, 12.394], [-0.355, 6.371, 12.589], [-7.152, 6.275, 12.644], [-0.163, 8.389, 12.974], [-6.914, 8.29, 12.73], [-2.132, 9.297, 13.008], [1.268, 2.594, 12.936], [-2.034, 3.405, 13.21], [-5.612, 9.819, 13.12], [-4.002, 4.309, 13.566], [-7.646, 10.544, 13.596], [2.821, 6.208, 13.36], [-3.716, 6.39, 13.334], [-0.585, 1.808, 13.656], [-4.081, 8.462, 13.474], [-1.795, 5.51, 13.8], [-5.507, 11.828, 13.769], [0.922, 6.072, 14.086], [-6.19, 6.287, 14.569], [-4.144, 13.98, 15.918], [-4.778, 16.465, 15.759], [-0.562, 10.784, 15.826], [-1.422, 13.345, 15.988], [-2.023, 15.863, 16.063], [-2.802, 18.443, 15.929], [3.191, 7.949, 15.818], [2.364, 10.376, 16.04], [1.466, 12.807, 15.867], [0.644, 15.249, 15.939], [-3.332, 11.253, 15.95], [4.35, 12.363, 16.032], [0.29, 8.35, 15.993], [-2.896, 12.878, 18.129], [-3.697, 15.404, 18.074], [0.765, 9.884, 18.068], [-0.028, 12.367, 17.982], [-0.823, 14.883, 18.191], [-1.646, 17.43, 18.096], [-5.714, 13.411, 18.041], [3.717, 9.402, 18.012], [2.823, 11.921, 18.093], [1.989, 14.383, 18.095], [-2.024, 10.378, 18.018], [-4.464, 17.905, 18.052], [1.696, 7.397, 18.055], [-4.109, 13.874, 20.319], [-4.932, 16.379, 20.319], [-0.441, 10.868, 20.319], [-1.264, 13.373, 20.319], [-2.086, 15.878, 20.319], [-2.91, 18.384, 20.319], [3.228, 7.862, 20.319], [2.405, 10.367, 20.319], [1.582, 12.872, 20.319], [0.759, 15.377, 20.319], [-3.286, 11.369, 20.319], [4.427, 12.371, 20.319], [0.382, 8.363, 20.319], [-2.886, 12.872, 22.544], [-3.709, 15.378, 22.544], [0.782, 9.866, 22.544], [-0.041, 12.371, 22.544], [-0.864, 14.876, 22.544], [-1.687, 17.382, 22.544], [-5.732, 13.373, 22.544], [3.628, 9.365, 22.544], [2.805, 11.87, 22.544], [1.982, 14.375, 22.544], [-2.063, 10.367, 22.544], [-4.532, 17.883, 22.544], [1.605, 7.361, 22.544]]}, "structure_relaxed_by_DFT": {"cell_angstrom": [[3.222, 6.513, 0.0], [-10.182, 6.513, 0.0], [0.0, 0.0, 28.044]], "elements": ["O", "O", "O", "O", "O", "O", "Hf", "Hf", "O", "O", "Hf", "Hf", "Hf", "Hf", "O", "O", "Hf", "Hf", "O", "O", "O", "O", "O", "O", "O", "O", "O", "O", "O", "O", "Hf", "Hf", "O", "O", "Hf", "Hf", "Hf", "Hf", "O", "O", "Hf", "Hf", "O", "O", "O", "O", "O", "O", "O", "O", "O", "O", "O", "O", "Hf", "Hf", "O", "O", "Hf", "Hf", "Hf", "Hf", "O", "O", "Hf", "Hf", "O", "O", "O", "O", "O", "O", "Re", "Re", "Re", "Re", "Re", "Re", "Re", "Re", "Re", "Re", "Re", "Re", "Re", "Re", "Re", "Re", "Re", "Re", "Re", "Re", "Re", "Re", "Re", "Re", "Re", "Re", "Re", "Re", "Re", "Re", "Re", "Re", "Re", "Re", "Re", "Re", "Re", "Re", "Re", "Re", "Re", "Re", "Re", "Re", "Re", "Re", "Re", "Re", "Re", "Re", "Re", "Re"], "positions_angstrom": [[-1.777, 8.103, 5.5], [-8.479, 8.103, 5.5], [-2.051, 2.442, 5.941], [-5.531, 8.955, 5.941], [-3.516, 5.781, 6.031], [-6.996, 12.294, 6.031], [-0.054, 1.502, 6.378], [-3.534, 8.015, 6.378], [0.093, 3.618, 6.38], [-3.387, 10.131, 6.38], [-1.897, 4.388, 6.647], [-5.377, 10.902, 6.647], [1.404, 5.097, 6.925], [-5.298, 5.097, 6.925], [-0.534, 5.974, 6.684], [-7.236, 5.974, 6.684], [-0.424, 8.026, 6.936], [-7.126, 8.026, 6.936], [-3.848, 3.661, 7.434], [-7.328, 10.174, 7.434], [1.572, 7.061, 7.64], [-5.13, 7.061, 7.64], [-2.363, 7.959, 7.983], [-9.065, 7.959, 7.983], [-1.662, 4.091, 8.615], [-5.142, 10.605, 8.615], [1.119, 4.788, 8.985], [-5.583, 4.788, 8.985], [-0.148, 8.24, 9.221], [-6.85, 8.24, 9.221], [-3.614, 3.913, 9.527], [-7.094, 10.426, 9.527], [-3.41, 5.942, 9.63], [-6.89, 12.456, 9.63], [1.348, 6.828, 9.787], [-5.354, 6.828, 9.787], [-2.122, 7.497, 9.957], [-8.824, 7.497, 9.957], [-0.602, 1.876, 10.133], [-4.078, 8.383, 10.128], [-0.393, 3.886, 10.232], [-3.863, 10.399, 10.246], [-0.632, 6.066, 10.49], [-7.314, 6.067, 10.505], [-1.89, 9.534, 10.781], [-8.602, 9.519, 10.767], [-2.343, 3.817, 11.157], [-5.808, 10.337, 11.137], [1.574, 6.272, 11.706], [-5.153, 6.294, 11.831], [-2.302, 7.269, 12.111], [-9.081, 7.162, 12.075], [-0.156, 4.055, 12.358], [-3.598, 10.661, 12.383], [-0.365, 6.342, 12.592], [-7.156, 6.278, 12.63], [-0.172, 8.373, 12.897], [-6.928, 8.285, 12.68], [-2.156, 9.255, 13.016], [1.262, 2.602, 12.915], [-2.058, 3.376, 13.151], [-5.623, 9.814, 13.11], [-4.024, 4.276, 13.504], [-7.645, 10.562, 13.507], [2.823, 6.219, 13.334], [-3.75, 6.362, 13.314], [-0.614, 1.819, 13.599], [-4.146, 8.424, 13.398], [-1.812, 5.443, 13.77], [-5.506, 11.835, 13.71], [0.927, 6.059, 14.052], [-6.097, 6.308, 14.501], [-4.086, 14.0, 15.919], [-4.733, 16.484, 15.735], [-0.501, 10.8, 15.856], [-1.367, 13.366, 16.013], [-1.943, 15.894, 16.045], [-2.779, 18.458, 15.905], [3.219, 7.977, 15.812], [2.471, 10.454, 16.042], [1.496, 12.84, 15.85], [0.694, 15.262, 15.953], [-3.258, 11.278, 15.932], [4.411, 12.412, 16.01], [0.356, 8.363, 15.992], [-2.846, 12.909, 18.067], [-3.619, 15.446, 18.024], [0.856, 9.931, 18.047], [0.04, 12.409, 17.993], [-0.752, 14.92, 18.145], [-1.589, 17.452, 18.051], [-5.656, 13.442, 17.99], [3.769, 9.43, 17.976], [2.901, 11.96, 18.09], [2.084, 14.426, 18.046], [-1.953, 10.418, 18.007], [-4.4, 17.944, 18.018], [1.757, 7.441, 18.052], [-4.102, 13.867, 20.29], [-4.925, 16.372, 20.29], [-0.434, 10.861, 20.29], [-1.257, 13.366, 20.29], [-2.08, 15.871, 20.29], [-2.903, 18.376, 20.29], [3.234, 7.855, 20.29], [2.411, 10.36, 20.29], [1.588, 12.865, 20.29], [0.766, 15.37, 20.29], [-3.28, 11.362, 20.29], [4.434, 12.364, 20.29], [0.389, 8.356, 20.29], [-2.88, 12.865, 22.515], [-3.703, 15.37, 22.515], [0.789, 9.859, 22.515], [-0.034, 12.364, 22.515], [-0.857, 14.869, 22.515], [-1.68, 17.374, 22.515], [-5.725, 13.366, 22.515], [3.634, 9.358, 22.515], [2.811, 11.863, 22.515], [1.988, 14.368, 22.515], [-2.057, 10.36, 22.515], [-4.526, 17.876, 22.515], [1.612, 7.354, 22.515]]}, "notes_on_the_results": {"warnings": ["The ceramic's top, from which the height is taken, is at its highest O, and 0.25 Å above the bare face's. Of the atoms in its outer 1 Å, 3 of 8 O have risen by 0.14 to 0.25 Å and 4 of 8 O have sunk by 0.10 to 0.31 Å. The rest have kept their heights within 0.1 Å."]}, "run_times": ["search of a film's placings with PET-MAD (124 atoms): 169 s on 16 vCPUs (AMD EPYC).", "r²SCAN+rVV10 relaxation of a slab, 5 runs (52 to 124 atoms): 61 to 697 s each on 16 vCPUs (AMD EPYC, Intel Xeon).", "r²SCAN+rVV10 levels of a slab (124 atoms): 308 s on 16 vCPUs (Intel Xeon)."]}